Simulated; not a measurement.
{"formula": "C8H8HoNO9", "space_group": "P-1", "property": "electric field gradients and quadrupole couplings", "method": {"name": "r²SCAN+rVV10", "program": "our DFT code", "known_error": "In our tests on 74 crystals, 83 quadrupole couplings of various elements lay typically 10% from the measured ones, and within 25% four times in five, though small ones can be far off."}, "notes": ["The gradients are for atoms at rest. Vzz is the tensor's principal value of largest size. A coupling is the size of eQVzz/h, for the isotope's tabulated quadrupole moment Q (Stone, IAEA, INDC(NDS)-0833, 2021). A site's number counts its element's sites in the structure's order.", "Our tests had no ²H, and no ¹⁴N in a molecule. Where water or a CH₃, NH₃ or NH₄ group turns, a measured coupling is an average, and can be far smaller.", "Any hyperfine field from the 4f moments of Ho is left out.", "The remaining notes are on the crystal's structure and ground state.", "Ho is calculated as trivalent, with its 4f electrons held in the core, so their moment and levels are left out. Its PAW file is pslibrary's, regenerated with an added f projector that was set by agreement with VASP.", "The gap in r²SCAN+rVV10 is usually too narrow, but the 4f levels that are left out, above all Pr's and Tb's, can really lie inside a wide gap, and make the real one narrower still."], "caution": "Some of these results are doubtful; see the notes after them.", "values": {"sites": {"N": {"Vzz_1e21_V_per_m2": -3.09, "asymmetry": 0.89, "Vzz_axis": "at 88° to the line to its nearest atom, an H", "isotope": "14N", "quadrupole_coupling_size_MHz": 1.53, "highest_NQR_line_MHz": 1.48}, "H1": {"Vzz_1e21_V_per_m2": 3.64, "asymmetry": 0.12, "isotope": "2H", "quadrupole_coupling_size_MHz": 0.252, "highest_NQR_line_MHz": 0.196}, "H2": {"Vzz_1e21_V_per_m2": 2.98, "asymmetry": 0.07, "isotope": "2H", "quadrupole_coupling_size_MHz": 0.206, "highest_NQR_line_MHz": 0.158}, "H3": {"Vzz_1e21_V_per_m2": 3.42, "asymmetry": 0.1, "isotope": "2H", "quadrupole_coupling_size_MHz": 0.236, "highest_NQR_line_MHz": 0.183}, "H4": {"Vzz_1e21_V_per_m2": 2.82, "asymmetry": 0.03, "isotope": "2H", "quadrupole_coupling_size_MHz": 0.195, "highest_NQR_line_MHz": 0.148}, "H5": {"Vzz_1e21_V_per_m2": 2.83, "asymmetry": 0.08, "isotope": "2H", "quadrupole_coupling_size_MHz": 0.195, "highest_NQR_line_MHz": 0.15}, "H6": {"Vzz_1e21_V_per_m2": 2.66, "asymmetry": 0.14, "isotope": "2H", "quadrupole_coupling_size_MHz": 0.184, "highest_NQR_line_MHz": 0.144}, "H7": {"Vzz_1e21_V_per_m2": 4.18, "asymmetry": 0.11, "isotope": "2H", "quadrupole_coupling_size_MHz": 0.289, "highest_NQR_line_MHz": 0.225}, "H8": {"Vzz_1e21_V_per_m2": 3.55, "asymmetry": 0.13, "isotope": "2H", "quadrupole_coupling_size_MHz": 0.245, "highest_NQR_line_MHz": 0.192}, "Ho": {"Vzz_1e21_V_per_m2": null}, "C1": {"Vzz_1e21_V_per_m2": 2.23, "asymmetry": 0.22}, "C2": {"Vzz_1e21_V_per_m2": 4.25, "asymmetry": 0.08}, "C3": {"Vzz_1e21_V_per_m2": -3.54, "asymmetry": 0.85}, "C4": {"Vzz_1e21_V_per_m2": 1.07, "asymmetry": 0.91}, "C5": {"Vzz_1e21_V_per_m2": 2.57, "asymmetry": 1.0}, "C6": {"Vzz_1e21_V_per_m2": 3.87, "asymmetry": 0.42}, "C7": {"Vzz_1e21_V_per_m2": 3.74, "asymmetry": 0.3}, "C8": {"Vzz_1e21_V_per_m2": 3.76, "asymmetry": 0.27}, "O1": {"Vzz_1e21_V_per_m2": -13.3, "asymmetry": 0.71, "isotope": "17O", "quadrupole_coupling_size_MHz": 8.23, "highest_NQR_line_MHz": 2.28}, "O2": {"Vzz_1e21_V_per_m2": -12.3, "asymmetry": 0.45, "isotope": "17O", "quadrupole_coupling_size_MHz": 7.63, "highest_NQR_line_MHz": 2.21}, "O3": {"Vzz_1e21_V_per_m2": -15.0, "asymmetry": 0.76, "isotope": "17O", "quadrupole_coupling_size_MHz": 9.3, "highest_NQR_line_MHz": 2.56}, "O4": {"Vzz_1e21_V_per_m2": -13.4, "asymmetry": 0.49, "isotope": "17O", "quadrupole_coupling_size_MHz": 8.32, "highest_NQR_line_MHz": 2.39}, "O5": {"Vzz_1e21_V_per_m2": -12.6, "asymmetry": 0.78, "isotope": "17O", "quadrupole_coupling_size_MHz": 7.79, "highest_NQR_line_MHz": 2.14}, "O6": {"Vzz_1e21_V_per_m2": -10.8, "asymmetry": 0.76, "isotope": "17O", "quadrupole_coupling_size_MHz": 6.7, "highest_NQR_line_MHz": 1.84}, "O7": {"Vzz_1e21_V_per_m2": -12.5, "asymmetry": 0.94, "isotope": "17O", "quadrupole_coupling_size_MHz": 7.76, "highest_NQR_line_MHz": 2.07}, "O8": {"Vzz_1e21_V_per_m2": -11.3, "asymmetry": 0.62, "isotope": "17O", "quadrupole_coupling_size_MHz": 7.01, "highest_NQR_line_MHz": 1.97}, "O9": {"Vzz_1e21_V_per_m2": -12.7, "asymmetry": 0.4, "isotope": "17O", "quadrupole_coupling_size_MHz": 7.86, "highest_NQR_line_MHz": 2.29}}}, "structure": {"cell": {"a": 6.374, "b": 9.469, "c": 9.578, "alpha": 72.25, "beta": 78.18, "gamma": 80.57}, "sites": [["N", "2i", 0.2313, 0.0534, 0.4549], ["H", "2i", 0.0328, 0.2474, 0.8668], ["H", "2i", 0.0148, 0.4051, 0.339], ["H", "2i", 0.0567, 0.3543, 0.7104], ["H", "2i", 0.0991, 0.3352, 0.0986], ["H", "2i", 0.1144, 0.2109, 0.5671], ["H", "2i", 0.266, 0.981, 0.5546], ["H", "2i", 0.2761, 1.0083, 0.8023], ["H", "2i", 0.2968, 0.8416, 0.8184], ["Ho", "2i", 0.4113, 0.711, 0.2005], ["C", "2i", 0.0887, 0.2958, 0.3334], ["C", "2i", 0.1361, 0.2554, 0.2013], ["C", "2i", 0.1416, 0.1911, 0.4592], ["C", "2i", 0.226, 0.1133, 0.1969], ["C", "2i", 0.2725, 0.0041, 0.3303], ["C", "2i", 0.2679, 0.0741, 0.0554], ["C", "2i", 0.382, 0.4825, 0.5178], ["C", "2i", 0.446, 0.56, 0.9394], ["O", "2i", 0.0528, 0.6947, 0.2095], ["O", "2i", 0.2624, 0.5528, 0.4257], ["O", "2i", 0.2633, 0.939, 0.7491], ["O", "2i", 0.2879, 0.9407, 0.0546], ["O", "2i", 0.28, 0.181, 0.9343], ["O", "2i", 0.329, 0.3851, 0.638], ["O", "2i", 0.3487, 0.8699, 0.3444], ["O", "2i", 0.3793, 0.6829, 0.9665], ["O", "2i", 0.4341, 0.5253, 0.8256]], "relaxed_in": "r²SCAN+rVV10", "starting_structure": "a measured one from the Crystallography Open Database"}, "ground_state": {"method": "r²SCAN+rVV10", "program": "our DFT code", "energy_above_hull_meV_per_atom": 112, "magnetic_order_without_4f_moments": "none"}, "notes_on_the_results": {"notes": ["In 10²¹ V/m², Vzz comes out as +5.53 (asymmetry 0.66) at Ho. That isn't given as a value, since the 4f electrons are frozen as a round shell, which leaves out their own gradient.", "By Löwdin's projections, N's p orbital along the axis of Vzz holds 1.45 electrons, and the two across it 1.26 each on average. These counts move charge from anions to cations, so they compare only between sites with like neighbours, and to about 0.03 electron. In our tests an imbalance of under 0.2 electron followed the gradient poorly.", "Where the asymmetry is near 1, Vzz's sign and axis say little."]}, "run_times": {"this_property": ["Our DFT code, r²SCAN+rVV10 single point with electric field gradients (54 atoms, 72 k-points): 28 s on 16 vCPUs (AMD EPYC).", "Our DFT code, r²SCAN+rVV10 single point (54 atoms, 72 k-points): 54 s on 16 vCPUs (AMD EPYC).", "Together these used 22 vCPU-minutes."]}}